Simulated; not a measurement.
{"title": "Self-diffusion of Hf in HfB₂, by Hf vacancies", "series": ["Guests in HfB₂, on the Hf site"], "method": "Plane-wave PAW DFT in our DFT code, in a neutral periodic cell of the ideal crystal, of fixed size, at 0 K, with no zero-point energy or spin–orbit coupling. The learned potential PET-OMat-S 1.0 proposed starting structures, and gives none of the values. r²SCAN relaxed them with quicker settings: a 2×2×2 k-mesh, a smearing of 0.2 eV, coarser grids, larger cores for a host's late metals, and plane waves that fade out around 390 eV. r²SCAN's energies are single points at those structures, on a 5×5×5 mesh (interpolated from a coarser one) with that cutoff at 390 eV and a search for lower electronic and magnetic states, and are extrapolated from a smearing of 0.1 eV to none. PBEsol, RPBE and optB86b-vdW gave single points on the coarse mesh, with spin only where r²SCAN has moments and with those structures stretched to each one's own lattice, and take r²SCAN's correction for the mesh.", "search": "The potential found 9 forms and tried 49 paths between them. r²SCAN then made 16 relaxations, screened the saddles that could matter by single points, and made 11 climbing-image elastic bands, from bent starts. No saddle's vibrations were calculated. The search allows one vacancy, within 5.7 Å of the guest, and at most one host atom on a wrong site, so it leaves out clusters of vacancies. This is diffusion through the perfect lattice, while in a real film grain boundaries are often much faster.", "definitions": "The guest is one marked atom of the host's. The migration barrier is the highest saddle of the lowest path found on which the guest can travel without end, over the defect's lowest form. The activation energy also has the cost of making the vacancy. A removed host atom goes to a reservoir at either of two limits. Each is where the host meets that pure element (hexagonal close-packed Hf; α-rhombohedral B) or, if that comes first, where the other element's vacancies cost nothing. Each method has its own limits, which are named as in r²SCAN. These are outer bounds, which ignore antisites, the host's other compounds and any that the guest would form. A relaxation volume is by how much the defect would swell the crystal at a fixed shape (which the bulk modulus also assumes), and directions are on the conventional cell's three axes.", "known_errors": "Against measurements, the main method's activation energies with equilibrium vacancies, taken at a pure element's chemical potential or midway between the two and not at these records' narrower limits, were 51% off on average (2.25 eV, and at worst 101% too high, for Mo in MoSi₂) for 10 cases in TiC, ZrC, NbC, NiAl, MoSi₂, TiSi₂, CoSi₂ and TiN, and 9 were too high. That misses our mark for the values. The other functionals erred alike. The cell's size and the search's limits explain a part. The rest, which wasn't tested, is probably that real samples are off stoichiometry, and diffuse by clusters of defects or along boundaries. So diffusion in a real film may be many decades faster. The barrier wasn't checked apart from the other terms. In tests, a final mesh 1.6 times as dense moved 9 barriers by 0.01 eV on average (0.4% of their size, and 0.03 eV at most), and 21 vacancies' formation energies by 0.03 eV on average (1.4% of their size, and 0.13 eV at most). Cells of twice the size moved 14 barriers by 0.09 eV on average (3.0% of their size, and 0.39 eV at most), and 12 vacancies' formation energies by 0.07 eV on average (2.3% of their size, and 0.29 eV at most). VASP in our DFT code's place moved 7 barriers by 0.01 eV on average (0.3% of their size, and 0.02 eV at most), and 4 vacancies' formation energies by 0.01 eV on average (0.3% of their size, and 0.02 eV at most). The search can miss a lower path or form. Of 53 routes that a test searched again, twice as hard and with other potentials, 4 ended with a saddle or a resting form over 0.1 eV lower, and 2 with one that much higher, by up to 23% of the barrier. ", "host": {"name": "HfB₂", "structure": "AlB₂ type", "space_group": "P6/mmm (191)", "r²SCAN lattice constants, Å": [3.137, 3.137, 3.479], "r²SCAN bulk modulus, GPa": 258, "supercell": "192 sites, at least 12.55 Å from their images", "formation energy, eV per atom": {"r²SCAN": -1.07, "PBEsol": -1.08, "RPBE": -0.98, "optB86b-vdW": -1.04}, "r²SCAN mean Bader charges, e": {"Hf": 1.7, "B": -0.85}, "r²SCAN chemical potentials, in eV from the pure elements'": {"Hf-rich": {"Hf": 0.0, "B": -1.6}, "B-rich": {"Hf": -3.21, "B": 0.0}}}, "values": {"migration barrier, eV": {"r²SCAN": 6.67, "PBEsol": 6.75, "RPBE": 6.37, "optB86b-vdW": 6.54}, "vacancy's formation energy, eV": {"against pure Hf": {"r²SCAN": 4.62, "PBEsol": 5.1, "RPBE": 4.33, "optB86b-vdW": 4.76}, "Hf-rich": {"r²SCAN": 4.62, "PBEsol": 5.1, "RPBE": 4.33, "optB86b-vdW": 4.76}, "B-rich": {"r²SCAN": 1.41, "PBEsol": 1.86, "RPBE": 1.39, "optB86b-vdW": 1.63}}, "activation energy with equilibrium vacancies, eV": {"Hf-rich": {"r²SCAN": 11.3, "PBEsol": 11.85, "RPBE": 10.7, "optB86b-vdW": 11.29}, "B-rich": {"r²SCAN": 8.09, "PBEsol": 8.61, "RPBE": 7.77, "optB86b-vdW": 8.17}}, "directions": "That barrier is for travel within the (0 0 1) plane or any equivalent. A vacancy that goes further than 5.7 Å from the guest wasn't tried, and might open more directions at that barrier.", "migration barrier in all three dimensions (an upper bound), eV": {"r²SCAN": 8.99, "PBEsol": 9.06, "RPBE": 8.51, "optB86b-vdW": 8.85}, "agreement": "r²SCAN, PBEsol, RPBE and optB86b-vdW put the migration barrier from 6.37 to 6.75 eV, a spread of 6% of r²SCAN's value."}, "rates": {"about": "Each is log₁₀ of a rate in s⁻¹, as ν exp(−E/kT) with that functional's energy. ν is 4.4 THz, the frequency in a sine-shaped well of the limiting hop's r²SCAN height, length and mass. That leaves out the entropy and the number of equivalent hops, which can add two or more decades, and an error of 0.1 eV is 0.75 decades at 400 °C.", "one vacancy's passages over the highest saddle": {"100 °C": {"r²SCAN": -77.5, "PBEsol": -78.5, "RPBE": -73.4, "optB86b-vdW": -75.7}, "400 °C": {"r²SCAN": -37.3, "PBEsol": -37.9, "RPBE": -35.1, "optB86b-vdW": -36.3}, "800 °C": {"r²SCAN": -18.7, "PBEsol": -19.1, "RPBE": -17.3, "optB86b-vdW": -18.1}}}, "the lowest form, in r²SCAN": {"form": "The guest is on a site of Hf, 0.01 Å from its centre. Empty site: Hf (5.4 Å from the guest).", "guest's nearest atoms' distances, Å": {"B": [2.51, 2.51, 2.51, 2.51, 2.51, 2.51, 2.51, 2.51, 2.52, 2.52, 2.52, 2.52], "Hf": [3.14, 3.14, 3.15, 3.15, 3.15, 3.15]}, "guest's Bader charge, e": 1.7, "guest's Bader volume, Å³": 11.5, "guest's moment, μB": 0.0, "relaxation volume, Å³": -3.1, "atoms around the guest (x y z from it, Å)": "B 0.00 -1.81 -1.74; B 0.00 -1.81 1.74; B -1.57 0.90 -1.74; B -1.57 0.90 1.74; B 1.57 -0.90 -1.74; B 0.00 1.82 -1.74; B 1.57 -0.90 1.74; B 0.01 1.82 1.74; B 1.58 0.91 -1.74; B 1.58 0.91 1.74; B -1.57 -0.91 1.74; B -1.57 -0.91 -1.74; Hf -1.56 2.72 0.00; Hf 1.58 -2.71 0.00; Hf -3.15 -0.03 0.00; Hf -1.60 -2.71 0.00; Hf 3.15 0.00 0.00; Hf 1.58 2.73 0.00; Hf 0.01 0.00 -3.48; Hf 0.01 0.00 3.48"}, "the highest saddle, in r²SCAN": {"on a hop in which": "the guest moves 3.06 Å", "guest's nearest atoms' distances, Å": {"B": [2.22, 2.22, 2.22, 2.22], "Hf": [2.79, 2.8]}, "guest's Bader charge, e": 1.68, "guest's Bader volume, Å³": 13.4, "guest's moment, μB": 0.0, "relaxation volume, Å³": 3.5, "atoms around the guest (x y z from it, Å)": "B -0.82 0.47 -2.00; B -0.82 0.47 2.00; B 0.85 -0.49 -1.99; B 0.85 -0.49 2.00; Hf -2.41 1.39 0.00; Hf 2.43 -1.40 0.00; B -2.30 -0.46 -1.73; B -2.30 -0.46 1.73; B -0.75 2.22 -1.73; B -0.75 2.22 1.73; B 2.32 0.45 1.73; B 2.32 0.45 -1.73; B 0.78 -2.24 1.73; B 0.78 -2.24 -1.73"}, "path": {"about": "Energies here are r²SCAN's with the quicker settings, over form A, which is the lowest with the final ones. These hops can be repeated without end, and each round advances the guest by 1.57 Å along [0 1 0] on average.", "forms": {"A": {"energy, eV": 0.0, "form": "The guest is on a site of Hf, 0.01 Å from its centre. Empty site: Hf (5.4 Å from the guest)."}, "B": {"energy, eV": 0.0, "form": "The guest is on a site of Hf, 0.04 Å from its centre. Empty site: Hf (3.1 Å from the guest)."}}, "hops": [{"from": "A", "to": "B", "in which": "an atom of Hf moves 3.06 Å", "top, eV": 6.67}, {"from": "B", "to": "B", "in which": "the guest moves 3.06 Å", "top, eV": 6.67}, {"from": "B", "to": "A", "in which": "an atom of Hf moves 3.06 Å", "top, eV": 6.67}]}, "run_times": ["r²SCAN relaxation of the perfect supercell, in our DFT code (192 atoms): 156 s on 16 vCPUs (AMD EPYC).", "r²SCAN single points at the full cutoff, on the fine mesh with a search for lower electronic states, and on the coarse mesh, in our DFT code, 7 runs (191 to 192 atoms): 618 to 2,182 s each on 32 vCPUs (AMD EPYC, Intel Xeon).", "single points in PBEsol, RPBE, optB86b-vdW, in our DFT code, 3 runs (191 to 192 atoms): 311 to 3,232 s each on 8 vCPUs (AMD EPYC, Intel Xeon).", "relaxations of a reference crystal or molecule in each functional, in our DFT code, 6 runs (2 to 36 atoms): 8 to 49 s each on 8 vCPUs (AMD EPYC).", "a search for forms and paths with the learned potential PET-OMat-S 1.0, which only proposes structures (191 atoms): 1,507 s on 8 vCPUs (AMD EPYC).", "a stretch of the search for the lowest path, which is many r²SCAN relaxations and elastic bands, in our DFT code, 5 runs (191 atoms): 1,574 to 4,331 s each on 16 vCPUs (AMD EPYC).", "a search for single sites' forms with the learned potential PET-OMat-S 1.0, which only proposes structures (191 atoms): 1,089 s on 4 vCPUs (AMD EPYC).", "r²SCAN relaxations of one site, in our DFT code (191 atoms): 166 s on 8 vCPUs (AMD EPYC)."]}